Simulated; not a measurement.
{"formula": "YPd2Bi", "space_group": "Fm-3m", "property": "barrier to an atom's migration", "of": {"atom": "Y", "mechanism": "vacancy", "path": "the easiest"}, "method": {"name": "a search for hops in the learned potential PET-MAD, which gave no path to be calculated in r²SCAN", "program": "UPET 0.3.1 and ASE 3.30", "known_error": "For vacancies in eight pure metals in our tests, plain r²SCAN missed measured barriers by 0.12 eV on average."}, "notes": ["Within one search, any second potential only recalculates the energies, with no atom moved, and its figures aren't given here.", "The values leave out spin–orbit coupling."], "values": {"barrier_eV": null}, "structure": {"cell": {"a": 6.893}, "sites": [["Y", "4a", 0, 0, 0], ["Pd", "8c", 0.25, 0.25, 0.25], ["Bi", "4b", 0.5, 0.5, 0.5]], "relaxed_in": "r²SCAN", "starting_structure": "a calculated one from the Materials Project"}, "ground_state": {"method": "r²SCAN", "program": "dft", "energy_above_hull_meV_per_atom": 107, "magnetic_order": "none"}, "notes_on_the_results": {"notes": ["No barrier is given, since the perfect crystal is unstable in the learned potential PET-MAD: relaxed from small random shifts, its atoms end up to 0.3 Å from their sites, and its energy falls by 15 meV per atom, which is too far for the search to follow hops between those sites. That rests on structures that the potential relaxed and DFT didn't."]}, "run_times": {"this_property": ["The learned potential PET-MAD, relaxations and nudged elastic bands for a vacancy's hops, unfinished (63 atoms): 25 s on 16 vCPUs (AMD EPYC)."]}}